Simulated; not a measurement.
{"formula": "Tl2TeBr6", "space_group": "P4/mnc", "property": "relaxed structure and ground state", "method": {"name": "rev-vdW-DF2", "program": "VASP 6.6.1", "in_general": "The crystal is relaxed with density functional theory in VASP, a plane-wave PAW code, using rev-vdW-DF2, a nonlocal van der Waals functional, with spin. DFT starts from a learned potential's guess (PET-MAD or PET-OMat) where that lies near the starting structure, and from the starting structure too where the guess goes far. A few collinear magnetic orders are tried wherever a moment survives, and the relaxation keeps the starting symmetry unless such an order lowers it. All this is at 0 K, for perfectly ordered crystals, without zero-point energy, spin–orbit coupling or a Hubbard U. VASP gives the energies, forces and stresses, and our own optimiser moves the atoms and the cell, with the stress corrected for the finite cutoff.", "caveats": ["Spin–orbit coupling, which is left out, may narrow this gap. In our tests on 202 insulators with thallium, pooled over methods from PBE and r²SCAN to hybrids and G₀W₀, it took 0.15 eV off the gap in the median, and up to 1.0."]}, "structure": {"cell": {"a": 7.307, "c": 11.09}, "sites": [["Tl", "4d", 0, 0.5, 0.25], ["Te", "2a", 0, 0, 0], ["Br", "4e", 0, 0, 0.2472], ["Br", "8h", 0.2053, 0.3117, 0]], "relaxed_in": "rev-vdW-DF2", "starting_structure": "a measured one from the Crystallography Open Database", "before_relaxation": {"space_group": "P4/mnc", "cell": {"a": 7.468, "c": 10.682}, "sites": [["Tl", "4d", 0, 0.5, 0.25], ["Te", "2a", 0, 0, 0], ["Br", "4e", 0, 0, 0.255], ["Br", "8h", 0.2292, 0.2883, 0]]}}, "values": {"volume_Å3_per_atom": 32.9, "density_g_per_cm3": 5.7, "formation_energy_eV_per_atom": -0.62, "band_gap_eV": 1.95, "least_direct_gap_eV": 2.15, "magnetic_order": "none"}, "measured": ["Measured at an unlisted temperature: a = 7.468 Å and c = 10.682 Å (Journal of Alloys and Compounds 367, 115, 2004; COD 1533512). The relaxed volume is 0.6% smaller. In the measured cell, the relaxed fractional coordinates put every atom within 0.25 Å of its measured place."], "notes_on_the_results": {"notes": ["Relaxed Tl₂TeBr₆: space group P4/mnc, 18 atoms in the primitive cell, 32.90 Å³ per atom, 5.70 g/cm³", "Neighbours: Tl has 8 Br (4 at 3.44 and 4 at 3.65 Å) [distorted TlBr₈ cube; 4 more Br at 4.18 Å]. Te has 6 Br (4 at 2.73 and 2 at 2.74 Å) [TeBr₆ octahedron]. Br1 has 1 Te at 2.74 Å and 4 Tl at 3.65 Å. Br2 has 1 Te at 2.73 Å and 2 Tl at 3.44 Å.", "DFT ends in this structure both from the starting structure and from a learned potential's guess.", "Formation energy: −0.620 eV per atom, from hcp Tl (space group P6_3/mmc), trigonal Te (space group P3_121) and solid Br₂ (space group Cmce).", "Magnetism: no moments survive from a start with parallel spins.", "Band gap (rev-vdW-DF2): 1.95 eV, indirect, from M to R. The least direct gap is 2.15 eV, at a point near k = (0.41, 0, 0.42). Spin–orbit coupling, which is left out, may narrow this gap. In our tests on 202 insulators with thallium, pooled over methods from PBE and r²SCAN to hybrids and G₀W₀, it took 0.15 eV off the gap in the median, and up to 1.0. Here k is in the reciprocal axes of the conventional cell."]}, "run_times": {"this_calculation": ["VASP, rev-vdW-DF2 single point, 2 runs (18 atoms, 8 k-points, spin-polarised, light settings): 67 to 87 s each on 32 vCPUs (AMD EPYC).", "The learned potential PET-OMat, finite-difference Hessian to precondition DFT's relaxation, 3 runs (18 atoms): 8 to 11 s each on 4 vCPUs (AMD EPYC), summing to 28 s.", "VASP, rev-vdW-DF2 relaxation, 3 runs (18 atoms): from 2.6 min (36 k-points, 3 steps) to 5.7 min (8 k-points, 6 steps) on 32 vCPUs, summing to 11 min.", "VASP, rev-vdW-DF2 single point with band energies (18 atoms, 16 k-points, bands at 89 k-points): 5.0 min on 32 vCPUs (AMD EPYC).", "Together these used 9.9 vCPU-hours."]}}